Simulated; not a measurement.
{"formula": "MnTi2GeO6", "space_group": "R3", "property": "refractive index and optical absorption", "method": {"name": "r²SCAN+U by independent particles, moved to HSE06's gap, without excitons, local fields, phonons or spin–orbit coupling", "program": "dft", "known_error": "We have no test on magnets, and in our tests on 54 other crystals with direct gaps over 1.2 eV, it missed the refractive index measured below the gap by 3% on average."}, "notes": ["In a magnet one shift for all transitions is crude, and those within an ion's own shell, which colour many such crystals, are missing.", "The onsets share the error of HSE06's gap. In our tests on 44 magnetic insulators of 3d metals, HSE06 missed the measured gap, mostly an edge of absorption, by 0.7 eV on average, and was usually too wide.", "The remaining notes are on the crystal's structure and ground state.", "In our tests on oxides, the gap in r²SCAN with a U missed measured ones by 0.5 eV on average, and was about as often too wide as too narrow.", "r²SCAN+U can choose the wrong magnetic order, or give one to a crystal that really has none."], "caution": "Some of these results are doubtful; see the notes after them.", "values": {"refractive_index_at_long_wavelengths": 2.46, "electronic_permittivity": 6.03, "refractive_index_at_589_nm": 2.72, "refractive_index_at_589_nm_by_polarisation": {"across c": 2.77, "along c": 2.63}, "birefringence_at_long_wavelengths": 0.115, "birefringence_at_589_nm": 0.143, "abbe_number": null, "onset_of_direct_absorption_at_1_per_μm_eV": 2.6, "onset_above_band_gap_eV": 0.29, "onset_of_direct_absorption_at_10_per_μm_eV": 2.73, "direct_absorption_at_589_nm_per_μm": 0, "efficiency_of_an_ideal_solar_cell_0.5_μm_thick_by_direct_absorption_percent": 9.8}, "structure": {"cell": {"a": 5.102, "c": 15.577}, "sites": [["Mn", "3a", 0, 0, 0], ["Ti", "3a", 0, 0, 0.2087], ["Ti", "3a", 0, 0, 0.5208], ["Ge", "3a", 0, 0, 0.7392], ["O", "9b", 0.0104, 0.3666, 0.7883], ["O", "9b", 0.0209, 0.6817, 0.2606]], "relaxed_in": "r²SCAN+U (U = 1.7 eV on Mn and 1.4 eV on Ti)", "starting_structure": "a calculated one, made by putting other elements into a structure from the Materials Project or the Crystallography Open Database and relaxing it with the learned potential PET-OMat"}, "ground_state": {"method": "r²SCAN+U", "program": "dft", "energy_above_hull_meV_per_atom": 142, "magnetic_order": "antiferromagnetic"}, "notes_on_the_results": {"notes": ["Every transition is moved up by 0.68 eV, which makes the least direct gap 2.46 eV, as in HSE06. The band gap in HSE06 is 2.31 eV, and without phonons nothing is absorbed between the two.", "The transition across r²SCAN+U's least direct gap is forbidden or nearly so: its Kane energy 2|p|²/m is under 0.01 eV. The first transition at that point whose mean Kane energy is 1 eV or more lies 2.74 eV higher.", "Some polarisation reaches 1 per μm at 2.57 eV, and at 2.67 eV all of them do, a spread of 0.10 eV. By axis, it is first reached at 2.58 eV across c and 2.67 eV along c.", "Up to 9 eV, the mean ε₂, smoothed, has peaks of 8.2 at 3.1 eV, 3.5 at 3.9 eV, 6.8 at 6.0 eV and 6.5 at 8.6 eV.", "The mean index rises by 0.4431 from 656 to 486 nm, for an Abbe number of 3.9, which doesn't count, since the crystal absorbs at or near those wavelengths.", "Sunlight (AM1.5G) offers 8.8 mA/cm² above the band gap of 2.31 eV, of which a film 500 nm thick on a mirror, with no reflection at its front, absorbs 5.4 by direct transitions. With only the radiative loss of a perfect absorber with that gap, a film's efficiency would be 9.8%.", "The order of its spins splits polarisations that the given structure makes alike, so the spread of the onsets is unsure, and the birefringence may owe something to that order."]}, "run_times": {"this_property": ["HSE06 single point with band energies (20 atoms, 30 k-points, bands at 10 k-points, spin-polarised): 94 s on 16 vCPUs (AMD EPYC).", "r²SCAN+U single point with independent-particle optics, 2 runs (20 atoms, 200 k-points, spin-polarised): 57 s (1 k-point for the optics, 58 empty bands) and 33 min (84 empty bands) on 16 vCPUs (AMD EPYC).", "Together these used 9.4 vCPU-hours."]}}